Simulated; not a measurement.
{"formula": "AgAlO2", "space_group": "P6_3/mmc", "property": "core-level binding energy in X-ray photoemission", "of": {"line": "Ag 3d5/2"}, "method": {"name": "HSE06 without the valence electrons' spin–orbit coupling, with a core electron taken out of one atom in a supercell of 72 atoms, and the valence electrons relaxed (ΔSCF)", "program": "dft", "known_error": "In our tests without moments, this calculation in HSE06 put 15 measured lines of elements past Ti too low by 0.4 to 2.8 eV, so only differences between one element's crystals should be set against measurements."}, "notes": ["The hole leaves the supercell charged. The DFT code adds 0.39 eV for its periodic images, with the electrons' permittivity of 5.0 to 5.5 that it gives in r²SCAN.", "Counted from the valence band's top, an energy tells as much of that top as of the atom's charge, and a spectrum that is counted from the Fermi level would lie higher.", "The energies are the calculation's own, with no measured line to set their scale. In the supercell, the DFT code's search for a lower state of the electrons was off. Satellites, vibrations and surfaces are left out.", "The remaining notes are on the crystal's structure and ground state.", "r²SCAN puts Cu's and Ag's filled d levels too high, so such a compound's gap is typically 0.8 to 1.5 eV too narrow, and can close."], "structure": {"cell": {"a": 2.88, "c": 12.26}, "sites": [["Ag", "2c", "1/3", "2/3", 0.25], ["Al", "2a", 0, 0, 0], ["O", "4f", "1/3", "2/3", 0.0779]], "relaxed_in": "r²SCAN", "starting_structure": "a measured one from the Crystallography Open Database"}, "values": {"binding_energy_from_the_valence_band_top_eV": 365.06, "counted_from": "the valence band's top"}, "ground_state": {"method": "r²SCAN", "program": "dft", "energy_above_hull_meV_per_atom": 0, "magnetic_order": "none"}, "notes_on_the_results": {"notes": ["The same calculation in plain r²SCAN gives 367.83 eV. Part of that difference is the core's own, and alike in all of the element's crystals."]}, "run_times": {"this_property": ["HSE06 single point (8 atoms, 162 k-points): 18 s on 16 vCPUs (Intel Xeon).", "r²SCAN DFPT permittivity and Born charges with their ground state (8 atoms, 300 k-points, 400-point k-mesh for the field's response in a reduced basis): 31 s on 16 vCPUs (AMD EPYC).", "pydefect, image-charge correction: 2 s on 4 vCPUs (AMD EPYC).", "HSE06 ΔSCF core-level binding energy from a ground state and a spin-polarised core-hole run (72 atoms, 18 k-points): 13 min on 32 vCPUs (AMD EPYC).", "r²SCAN single point (8 atoms, 162 k-points): 3 s on 4 vCPUs (Intel Xeon).", "r²SCAN ΔSCF core-level binding energy from a ground state and a spin-polarised core-hole run (72 atoms, 18 k-points): 76 s on 16 vCPUs (Intel Xeon).", "Together these used 7.6 vCPU-hours."]}}